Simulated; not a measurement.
{"formula": "Tb2O2Te", "space_group": "I4/mmm", "property": "Seebeck coefficient against doping and temperature", "of": {"carriers": "holes"}, "method": {"name": "Boltzmann equation at a constant relaxation time, on HSE06's bands without spin–orbit coupling, as our own script fitted them to its levels and r²SCAN's", "program": "Our DFT code and BoltzTraP2 26.3.1", "known_error": "In our only tests with gaps over 1 eV in r²SCAN, on three oxides and TiCoSb, whose gaps reach 2.2 eV, it fell short of all 14 measured coefficients, typically by a third. Those tests were with spin–orbit coupling."}, "notes": ["BoltzTraP2 interpolated the bands from 383 k-points that symmetry leaves distinct, and misses further points near the edges by about 1 meV.", "Each mass is that of one parabolic band with as many holes and the same conductivity or Seebeck coefficient.", "While one sign of carrier conducts, the coefficient depends on how the relaxation time changes with energy, and not on its length. The second set of values has scattering in proportion to the density of states, which in doped crystals missed measurements by more, nearly always falling short, and sometimes had the wrong sign.", "The highest power factor is sought among the dopings of 10¹⁷ to 10²¹ per cm³ that give the coefficient the carriers' own sign, and leave the Fermi level within 0.5 eV of the gap.", "Doping only moves the Fermi level in the static crystal's bands, which is crude at 10²¹ per cm³. Phonon drag and polarons are left out, and whether the crystal can be so doped or so heated isn't calculated.", "The remaining notes are on the crystal's structure and ground state.", "Tb is calculated as trivalent, with its 4f electrons held in the core, so their moment and levels are left out. Its PAW file is pslibrary's, regenerated with an added f projector that was set by agreement with VASP.", "Tb's filled 4f level can really lie above the anions' bands, and narrow the gap greatly.", "The gap in r²SCAN is typically 20 to 30% too narrow, by our tests.", "The ground state's values with spin–orbit coupling are our DFT code's without it, plus the changes that VASP finds in r²SCAN, since our DFT code can't add it with our PAW files that hold 4f electrons in the core."], "caution": "Some of these results are doubtful; see the notes after them.", "structure": {"cell": {"a": 3.932, "c": 12.508}, "sites": [["Tb", "4e", 0, 0, 0.3377], ["O", "4d", 0, 0.5, 0.25], ["Te", "2a", 0, 0, 0]], "relaxed_in": "r²SCAN", "starting_structure": "a measured one from the Crystallography Open Database"}, "values": {"net_doping_per_cm3": [1e+18, 1e+19, 1e+20, 1e+21], "seebeck_coefficient_microvolt_per_K": {"300 K": [614, 416, 221, 55], "600 K": [683, 485, 287, 103], "900 K": [724, 526, 328, 139]}, "seebeck_coefficient_with_scattering_by_density_of_states_microvolt_per_K": {"300 K": [583, 386, 200, 46], "600 K": [663, 465, 269, 85], "900 K": [703, 505, 307, 118]}, "seebeck_coefficient_by_axis_microvolt_per_K": {"a": {"300 K": [615, 417, 222, 55], "600 K": [684, 485, 288, 103], "900 K": [725, 526, 329, 140]}, "c": {"300 K": [595, 397, 204, 45], "600 K": [664, 466, 268, 85], "900 K": [702, 504, 306, 116]}}, "conductivity_over_relaxation_time_1e18_per_ohm_m_s": {"300 K": [0.065, 0.65, 6.4, 60], "600 K": [0.062, 0.62, 6.2, 59], "900 K": [0.06, 0.6, 6.0, 58]}, "conductivity_over_relaxation_time_by_axis_1e18_per_ohm_m_s": {"a": {"300 K": [0.095, 0.95, 9.4, 89], "600 K": [0.092, 0.92, 9.1, 87], "900 K": [0.089, 0.89, 8.8, 85]}, "c": {"300 K": [0.0051, 0.051, 0.48, 3.6], "600 K": [0.0042, 0.042, 0.41, 3.4], "900 K": [0.0037, 0.037, 0.36, 3.1]}}, "undoped_seebeck_coefficient_microvolt_per_K": {"900 K": 595}, "undoped_seebeck_coefficient_with_scattering_by_density_of_states_microvolt_per_K": {"900 K": 466}, "undoped_seebeck_coefficient_by_axis_microvolt_per_K": {"a": {"900 K": 588}, "c": {"900 K": 1073}}, "undoped_conductivity_over_relaxation_time_1e18_per_ohm_m_s": {"900 K": 0.00043}, "undoped_conductivity_over_relaxation_time_by_axis_1e18_per_ohm_m_s": {"a": {"900 K": 0.00063}, "c": {"900 K": 2.1e-05}}, "undoped_carriers_of_each_sign_per_cm3": {"900 K": 5400000000000000.0}, "fermi_level_below_the_valence_band_top_eV": {"300 K": [-0.12, -0.06, 0.01, 0.15], "600 K": [-0.29, -0.17, -0.05, 0.14], "900 K": [-0.48, -0.3, -0.12, 0.12]}, "conductivity_mass_in_electron_masses": {"300 K": [0.43, 0.43, 0.44, 0.47], "600 K": [0.45, 0.45, 0.45, 0.48], "900 K": [0.47, 0.47, 0.47, 0.49]}, "seebeck_mass_in_electron_masses": {"300 K": [2.5, 2.5, 2.5, 1.9], "600 K": [2.2, 2.2, 2.1, 1.9], "900 K": [2.0, 2.0, 2.0, 1.8]}, "highest_power_factor_over_relaxation_time_1e10_W_per_m_K2_s": {"300 K": 35, "600 K": 72, "900 K": 110}, "doping_at_that_power_factor_per_cm3": {"300 K": 2e+20, "600 K": 4e+20, "900 K": 8e+20}, "seebeck_coefficient_at_that_power_factor_microvolt_per_K": {"300 K": 162, "600 K": 163, "900 K": 159}, "gap_of_these_bands_eV": 1.78}, "ground_state": {"method": "r²SCAN", "program": "our DFT code", "energy_above_hull_meV_per_atom": 0, "magnetic_order_without_4f_moments": "none"}, "notes_on_the_results": {"notes": ["The bands are r²SCAN's, corrected by a fit to HSE06's own levels at 60 k-points. Near the edges the fit misses a point that is left out of it by about 1 meV, on average.", "The bands have a gap of 1.78 eV, against a gap of 1.55 eV in r²SCAN. The 4f electrons of Tb are held in the core. That leaves out their moments, which would scatter the carriers, and their levels, which may lie in the gap and trap them.", "Within 0.3 eV of their top, the valence bands have maxima at a point near k = (0.43, 0, 0.01) (4 valleys). Here k is in the reciprocal axes of the conventional cell. Valleys with a barrier of under 15 meV between them count as one.", "These bands leave out spin–orbit coupling, which our DFT code can't give with the PAW files that we made to hold 4f in the core. It would change the coefficient wherever it splits or moves a band's edge. In VASP's r²SCAN, the bands have a gap of 1.50 eV with it, and a gap of 1.53 eV without.", "The undoped values hang on the gap, and the coefficient above all on the assumption that electrons and holes have the same relaxation time. At 900 K they hold only for a perfect crystal, since a real one's defects can outnumber so few carriers. At 900 K the coefficient can be tens of μV/K off, since the sums count no state over 18 kT from the Fermi level. At 300 and 600 K the gap is too wide for the sums to give them.", "The values without an axis are for grains of all orientations side by side. It can conduct under 5% as well along c as it does at best, so the coefficient there is of little use."]}, "run_times": {"this_property": ["Our DFT code, r²SCAN single point with band energies, 6 runs (5 atoms, 100 k-points): from 5 s (bands at 12 k-points) to 13 s (bands at 227 k-points) on 4 vCPUs (AMD EPYC), summing to 46 s.", "Gaussian-process model of a hybrid's correction to the bands, 3 runs: 1 to 2 s each on 4 vCPUs, summing to 4 s.", "Our DFT code, HSE06 single point with band energies, 2 runs (5 atoms, 75 k-points, light settings): 1.8 min (bands at 20 k-points) and 2.2 min (bands at 28 k-points) on 16 vCPUs (AMD EPYC).", "BoltzTraP2, band interpolation and Boltzmann transport (5 atoms, 3 bands, 383 irreducible k-points): 5 s on 4 vCPUs (AMD EPYC).", "BoltzTraP2, band interpolation and search for valleys (5 atoms, 3 bands, 383 irreducible k-points): 3 s on 4 vCPUs (AMD EPYC).", "Together these used 69 vCPU-minutes."]}}